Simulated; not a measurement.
{"formula": "CaMg2CrN4", "space_group": "Pmn2_1", "property": "electronic permittivity and Born charges", "method": {"name": "HSE06 perturbation theory, with the ions held, on the structure from r²SCAN", "program": "dft", "known_error": "In our tests of HSE06 on 19 crystals without moments, the electronic permittivity was typically 2% from the measured one, and at worst 35% too low."}, "notes": ["The indices and the reflectance, at normal incidence, hold well below the gap and above the vibrations, and the polarisability is by Clausius and Mossotti's relation. A single permittivity is a mean over directions, and the single index and the reflectance follow from the mean electronic permittivity. The principal indices are listed lowest first, and the birefringence is their spread.", "Tensors have x along a and y in the plane of a and b, and a Born tensor is that of the atom at its site's listed position, with a row for each direction of the field. An element's sites are numbered in the structure's order.", "The structure's stability wasn't tested in HSE06.", "The remaining notes are on the crystal's structure and ground state.", "The gap in r²SCAN is typically 20 to 30% too narrow, by our tests."], "structure": {"cell": {"a": 7.018, "b": 5.681, "c": 5.235}, "sites": [["Ca", "2a", 0, 0.1529, 0], ["Mg", "4b", 0.2442, 0.3312, 0.4818], ["Cr", "2a", 0, 0.8096, 0.4691], ["N", "2a", 0, 0.1183, 0.5249], ["N", "2a", 0, 0.7686, 0.1426], ["N", "4b", 0.202, 0.6775, 0.5906]], "relaxed_in": "r²SCAN", "starting_structure": "a calculated one from the Alexandria database"}, "values": {"electronic_permittivity": 5.09, "refractive_index": 2.26, "principal_refractive_indices": [2.226, 2.265, 2.275], "birefringence": 0.049, "reflectance_below_the_gap": 0.149, "electronic_polarisability_Å3_per_formula_unit": 14.4, "electronic_permittivity_tensor": [[5.17, 0, 0], [0, 4.96, 0], [0, 0, 5.13]], "born_charges_e": [{"site": "Ca", "mean": 2.39, "tensor": [[2.84, 0, 0], [0, 1.94, -0.09], [0, -0.48, 2.39]]}, {"site": "Mg", "mean": 2.19, "tensor": [[1.95, -0.42, -0.4], [0.36, 2.42, 0.14], [0.54, -0.26, 2.2]]}, {"site": "Cr", "mean": 3.25, "tensor": [[3.57, 0, 0], [0, 2.81, -0.2], [0, -0.27, 3.36]]}, {"site": "N1", "mean": -2.42, "tensor": [[-1.44, 0, 0], [0, -4.05, -0.49], [0, -0.42, -1.77]]}, {"site": "N2", "mean": -2.4, "tensor": [[-1.21, 0, 0], [0, -1.37, -0.32], [0, -0.21, -4.6]]}, {"site": "N3", "mean": -2.6, "tensor": [[-3.83, 1.33, -1.07], [0.85, -2.09, 0.42], [-1.18, 0.53, -1.89]]}]}, "ground_state": {"method": "r²SCAN", "program": "dft", "energy_above_hull_meV_per_atom": 24, "magnetic_order": "none"}, "run_times": {"this_property": ["HSE06 single point (16 atoms, 24 k-points): 20 s on 16 vCPUs (Intel Xeon).", "HSE06 DFPT permittivity and Born charges with their ground state (16 atoms, 24 k-points, further k-points of its own for the field's response): 67 s on 16 vCPUs (Intel Xeon).", "Together these used 23 vCPU-minutes."]}}